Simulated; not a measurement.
{"film": "amorphous In–Ga oxide (In:Ga = 2:1)", "defect": "an oxygen vacancy", "method": "Plane-wave PAW DFT in VASP 6.6.1, with the potentials In_d, Ga_d_GW, Zn, O and H, at 450 eV, in a periodic amorphous cell of about 72 metal atoms, made self-consistent at the one k-point (¼, ¼, ¼). Each run begins with a rough one in PBEsol, which in a charged cell gives a BRMIX warning, as it starts from neutral atoms. Every run is a single point at a structure that r²SCAN relaxed in our DFT code, in a cell that a learned potential had quenched. A defect's structure is a minimum from a search about one site. It needn't be the lowest there, nor its charge the stable one. The cell has one defect for about 100 O, and a uniform background cancels any charge. Its O are matched to the perfect film's by the least movement, which also names any vacant site, and a distance from the defect is from the nearest of that site and its H. The O K edge is the absorption of X-rays by one O's 1s electron, in the dipole approximation, as the mean of three polarisations. The cell is made self-consistent, without spin, with a whole 1s electron or half of one taken from that O and from the cell, in the meta-GGA r²SCAN or LAK. With that density held, the empty levels are found at four special k-points. A line's energy is its level, plus the cost in total energy of the whole hole in the same functional, plus one constant for each method, which puts crystalline ZnO's highest peak at 537.6 eV, the median of seven published spectra, which span 1.1 eV. Lines are Gaussians, 1 eV wide at half height, and there are no vibrations or excitations of a second electron. Everything is for 528 to 548 eV. The edge is where the cross-section first reaches 0.25 Mb, the mean energy is weighted by it, and a peak is a maximum that stands out by 3% of the highest. An initial-state shift is the depth of r²SCAN's 1s level with no hole, less the mean in the perfect cell. For that, the levels of the half of the atoms that lie furthest from the defect are aligned with the perfect cell's. The O is the hydroxyl's, or at a vacancy the one within 4 Å whose level the vacancy changes most, up or down. It's compared with the O at the same site of the perfect film. A film's spectrum would be the mean over all its O. The initial-state shifts aren't corrected for the charged defect's periodic images or background. In, Ga and Zn count as bonded to O within 2.65, 2.35 and 2.5 Å, and to H within 2.45, 2.2 and 2.25, and H to O within 1.3.", "film's_making": "The film is modelled by 8 cubic, periodic and stoichiometric cells of 180 atoms, with no surface and no hydrogen of their own. A learned potential cooled each from a melt, at 10 K/ps from 1,900 to 700 K, at no pressure. r²SCAN relaxed the cells to zero pressure, though a cube keeps a shear stress of about 1 GPa, and aged them: it put a vacancy (neutral, and +2) or a proton at each O, or a hydride beside each metal atom, relaxed, undid that and relaxed again, and kept any form that was over 0.04 eV lower with no O–O or metal–metal bond. A wider search can still find lower ones. A sputtered or ALD film isn't made so, and its structure may differ.", "known_errors": "At three sites in r²SCAN with a whole hole, a 3×3×3 mesh in place of the four k-points changed the cross-section by 1% on average, and moved the edge and peaks by at most 0.1 eV, though a faint peak can come or go. No larger cell was tried, and no second code has repeated a spectrum.", "lab_check": "Six measured peaks of crystalline β-Ga₂O₃, In₂O₃ and Mg(OH)₂ were compared with our nearest ones. On the scale that we had fixed beforehand, from the highest peaks of ZnO and MgO, r²SCAN's with a whole hole were 1.0 eV off on average, or 30% of the peaks' spacing, which misses our bar of 15%. That matched different peaks of MgO, so after seeing the spectra we set the scale here on ZnO alone. On it the miss is 0.5 eV (15%) with a whole hole in either functional, which is no fresh test. Half a hole does as well on the oxides, but gives no separate first peak in the hydroxide. The heights weren't checked, and we found no measured spectrum of a film like these or of a defect.", "series": "O K edges: oxygen vacancies in amorphous In–Ga oxide (In:Ga = 2:1)", "cell": {"name": "cell 1, site 159", "atoms_with_no_defect": "In48 Ga24 O108", "side_Å": 13.25, "film's_density_g/cm³": 6.44}, "charge": "+2", "metals_about_the_vacant_site_in_the_perfect_film": "In3Ga", "atoms_within_4_Å_of_the_defect_or_described_below,_by_their_numbers_in_this_cell,_xyz_in_Å": "the vacant site: 0.00 0.00 0.00; O 105: 1.13 -0.47 1.17; O 176: -1.11 1.27 -0.52; In 9: -0.72 1.27 1.52; Ga 69: 0.65 -2.01 0.19; O 121: -1.04 -2.05 -0.50; In 25: -1.73 -0.28 -1.62; In 34: 2.33 1.25 0.60; O 128: -0.12 -0.26 -2.99; O 110: 1.29 2.69 -0.61; O 130: 1.85 -2.11 -1.20; Ga 63: -0.47 2.92 -1.08; O 86: 1.08 1.90 2.29; O 75: -2.21 0.33 2.50; Ga 71: 1.11 -1.59 -2.84; Ga 56: 1.55 -1.07 2.96; O 171: -0.98 3.33 0.91; O 126: -3.62 -0.03 -0.40; O 150: -0.15 -1.84 3.15; O 157: 0.98 -3.44 1.33; O 72: 3.55 1.24 -1.09", "O": "atom 105", "is": "the most changed O within 4 Å", "neighbours_(and_how_many_O_each_metal_has)": "Ga at 1.89 Å (4 O), Ga at 1.93 Å (4 O), In at 2.17 Å (5 O), In at 2.56 Å (5 O)", "from_the_defect_Å": 1.69, "in_the_perfect_film": "Ga at 1.81 Å (4 O), Ga at 1.96 Å (5 O), In at 2.08 Å (6 O)", "moved_from_there_Å": 1.01, "initial-state_shift_in_r²SCAN_eV": 1.27, "of_which_the_change_from_the_perfect_film_eV": 1.48, "absorption_in_the_perfect_film": {"cross-section_in_Mb_at_every_0.5_eV_from_528_eV": {"r²SCAN, whole hole": "0.00 0.00 0.00 0.00 0.00 0.02 0.06 0.14 0.25 0.38 0.66 0.98 1.04 0.91 0.73 0.58 0.49 0.46 0.52 0.61 0.69 0.77 0.82 0.85 0.90 0.84 0.76 0.67 0.53 0.44 0.39 0.35 0.32 0.30 0.29 0.30 0.30 0.30 0.31 0.31 0.35", "r²SCAN, half a hole": "0.00 0.00 0.00 0.00 0.01 0.04 0.10 0.16 0.22 0.33 0.55 0.84 0.98 0.97 0.95 0.76 0.54 0.50 0.58 0.65 0.70 0.77 0.84 0.99 1.08 1.05 1.03 0.92 0.74 0.60 0.51 0.46 0.42 0.38 0.36 0.36 0.35 0.34 0.33 0.36 0.41", "LAK, whole hole": "0.00 0.00 0.00 0.00 0.00 0.02 0.06 0.15 0.25 0.39 0.67 0.97 1.00 0.87 0.70 0.56 0.47 0.45 0.52 0.61 0.68 0.73 0.78 0.83 0.86 0.79 0.71 0.63 0.52 0.44 0.39 0.34 0.31 0.29 0.28 0.29 0.30 0.29 0.30 0.32 0.35"}, "peaks_in_eV_(and_Mb)": {"r²SCAN, whole hole": "533.8 (1.06), 540.0 (0.90)", "r²SCAN, half a hole": "534.1 (0.98), 540.0 (1.08)", "LAK, whole hole": "533.8 (1.01), 539.9 (0.86)"}, "edge_eV": {"r²SCAN, whole hole": 532.02, "r²SCAN, half a hole": 532.19, "LAK, whole hole": 531.99}, "mean_energy_eV": {"r²SCAN, whole hole": 538.73, "r²SCAN, half a hole": 539.07, "LAK, whole hole": 538.71}}, "absorption_with_the_defect": {"cross-section_in_Mb_at_every_0.5_eV_from_528_eV": {"r²SCAN, whole hole": "0.00 0.00 0.00 0.00 0.00 0.00 0.00 0.01 0.05 0.21 0.50 0.85 1.23 1.52 1.41 1.04 0.83 0.86 0.88 0.68 0.49 0.48 0.49 0.48 0.44 0.42 0.42 0.39 0.35 0.33 0.32 0.30 0.31 0.33 0.38 0.46 0.52 0.51 0.44 0.37 0.35", "r²SCAN, half a hole": "0.00 0.00 0.00 0.00 0.00 0.00 0.01 0.04 0.13 0.27 0.43 0.69 0.99 1.28 1.39 1.22 1.15 1.25 1.19 0.87 0.71 0.70 0.66 0.60 0.57 0.59 0.55 0.47 0.43 0.41 0.37 0.35 0.35 0.37 0.44 0.53 0.59 0.55 0.46 0.41 0.42", "LAK, whole hole": "0.00 0.00 0.00 0.00 0.00 0.00 0.00 0.01 0.07 0.24 0.55 0.90 1.25 1.51 1.34 0.97 0.80 0.84 0.82 0.61 0.44 0.45 0.46 0.46 0.43 0.40 0.41 0.38 0.34 0.32 0.31 0.31 0.31 0.33 0.37 0.45 0.50 0.49 0.42 0.36 0.34"}, "peaks_in_eV_(and_Mb)": {"r²SCAN, whole hole": "534.6 (1.54), 536.8 (0.90), 546.2 (0.53)", "r²SCAN, half a hole": "534.9 (1.40), 536.7 (1.27), 546.0 (0.59)", "LAK, whole hole": "534.5 (1.51), 536.7 (0.86), 546.1 (0.50)"}, "edge_eV": {"r²SCAN, whole hole": 532.57, "r²SCAN, half a hole": 532.45, "LAK, whole hole": 532.51}, "mean_energy_eV": {"r²SCAN, whole hole": 538.59, "r²SCAN, half a hole": 538.81, "LAK, whole hole": 538.54}}, "change_from_the_perfect_film_eV": {"edge": {"r²SCAN, whole hole": 0.55, "r²SCAN, half a hole": 0.26, "LAK, whole hole": 0.52}, "mean energy": {"r²SCAN, whole hole": -0.14, "r²SCAN, half a hole": -0.26, "LAK, whole hole": -0.17}}, "run_times": ["r²SCAN ground state, with core levels and field gradients, in VASP, 2 runs (179 to 180 atoms): 766 to 1,201 s each on 16 vCPUs (AMD EPYC).", "r²SCAN single point with a core hole, and its absorption at that density, in VASP, 2 runs (179 to 180 atoms): 2,412 to 2,484 s each on 16 vCPUs (AMD EPYC, Intel Xeon).", "r²SCAN single point with half a core hole, and its absorption at that density, in VASP, 2 runs (179 to 180 atoms): 2,922 to 2,961 s each on 16 vCPUs (AMD EPYC, Intel Xeon).", "LAK single point with a core hole, and its absorption at that density, in VASP, 2 runs (179 to 180 atoms): 2,697 to 3,753 s each on 16 vCPUs (AMD EPYC, Intel Xeon).", "LAK ground state, with core levels and field gradients, in VASP, 2 runs (179 to 180 atoms): 985 to 1,575 s each on 16 vCPUs (AMD EPYC)."]}